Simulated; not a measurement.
{"formula": "La3Pt2Cu2Si4", "space_group": "Immm", "property": "orbital make-up of the electronic states", "method": {"name": "r²SCAN, with Löwdin's projections of the states", "program": "our DFT code", "known_error": "In our tests on 61 crystals, our DFT code and VASP agreed within 0.05 eV on a centre and 1 point on a share nine times in ten, but another choice of orbitals often changes a share by 10 to 60% of itself, and typically moves a centre by 0.1 eV, or by 0.3 for an early metal's d and 0.7 for a metal's p."}, "notes": ["Our DFT code projects the states on free atoms' orbitals, made orthogonal by Löwdin's method, and our own script averages over energy, so counts and shares are approximate.", "A shell's centre is the mean energy of the middle 80% of its filled states, over all its element's atoms, and its marks are the means around their 10% and 90% points. Its count includes its share of the bonds, so a formally empty shell has one too.", "Energies are from the Fermi level, and states are counted down to −12 eV, or −17 for La 5d and Si 3p. A shell may have gaps between its marks, so its centre is a mean and needn't be a level. Weight in a distant band can pull a mark far out, and the centre too.", "Densities of states are of both spins, and are converged to about 5%, except beside narrow peaks and in dips. Those at the Fermi level are averaged over about 0.1 eV, so beside a steep edge they take in its tail.", "The rest of the states lies in shells that aren't named, such as most elements' outer s, or in no orbital, as between the atoms. Most metals' empty p shells aren't projected on, so their neighbours' counts and shares take in part of that weight.", "The d shell of La is wide enough to take in part of the neighbours' states, so its weight in the filled states and at the Fermi level can be too high.", "The f shell of La is empty in the free atom, so its count is mixed in from other states, and its weight in the filled states and at the Fermi level depends much on the projection.", "These states are calculated without spin–orbit coupling, which would split Pt 5d."], "values": {"filled_shells": {"La 5d": {"electrons_per_atom": 2.2, "centre_eV": -2.4, "lower_mark_eV": -7.3, "upper_mark_eV": -0.2}, "La 4f": {"electrons_per_atom": 0.2, "centre_eV": -2.03, "lower_mark_eV": -5.3, "upper_mark_eV": -0.2}, "Pt 5d": {"electrons_per_atom": 8.9, "centre_eV": -4.12, "lower_mark_eV": -6.2, "upper_mark_eV": -1.9}, "Cu 3d": {"electrons_per_atom": 9.7, "centre_eV": -3.43, "lower_mark_eV": -4.0, "upper_mark_eV": -2.6}, "Si 3p": {"electrons_per_atom": 3.0, "centre_eV": -3.07, "lower_mark_eV": -6.4, "upper_mark_eV": -0.6}}, "states_at_the_fermi_level_per_eV_per_atom": 0.64, "mean_states_per_eV_per_atom_in_ranges_from_the_fermi_level": {"−1.5 to 0 eV": 0.59, "−0.3 to 0 eV": 0.61, "0 to 0.3 eV": 0.57, "0 to 1.5 eV": 0.41}, "shares_at_the_fermi_level_percent": {"La 5d": 44, "Si 3p": 22, "Pt 5d": 15, "Cu 3d": 3, "La 4f": 3, "the rest": 12}, "states_at_the_fermi_level_per_eV_per_atom_of_its_element": {"La 5d": 1.04, "La 4f": 0.076, "Pt 5d": 0.52, "Cu 3d": 0.12, "Si 3p": 0.39}}, "structure": {"cell": {"a": 4.195, "b": 4.313, "c": 24.218}, "sites": [["La", "2a", 0, 0, 0], ["La", "4j", 0.5, 0, 0.1469], ["Pt", "4i", 0, 0, 0.2481], ["Cu", "4j", 0.5, 0, 0.4032], ["Si", "4i", 0, 0, 0.4499], ["Si", "4j", 0.5, 0, 0.3036]], "relaxed_in": "r²SCAN", "starting_structure": "a calculated one from the Open Quantum Materials Database"}, "ground_state": {"method": "r²SCAN", "program": "our DFT code", "energy_above_hull_meV_per_atom": 87, "magnetic_order": "none"}, "notes_on_the_results": {"notes": ["Within 1.5 eV of the Fermi level the density of states, per eV and atom and averaged over about 0.1 eV, is highest (0.77) at −0.50 eV. Within 1.5 eV of the Fermi level it is lowest (0.20) at the upper end of that range."]}, "run_times": {"this_property": ["Our DFT code, r²SCAN single point with density of states (11 atoms, 9×9×9 k-mesh, 16×16×16 k-mesh for the density of states): 98 s on 16 vCPUs (Intel Xeon)."]}}